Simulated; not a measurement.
{"formula": "BaCaAl2", "space_group": "C2/m", "property": "relaxed structure and formation energy", "method": {"name": "r²SCAN", "program": "dft", "known_error": "On alloys and other crystals with few anions or none in our tests, it missed measured formation enthalpies by 0.05 eV per atom and volumes by 1.5% on average. Its competing phases and elements may have used any of our builds. Put on one zero, their energies agreed within 0.13 meV per atom in nine of ten, but about one magnetic run in fifty ended in another state."}, "notes": ["A learned potential took the relaxation's first steps, and DFT finished it. No distortion of lower symmetry was looked for, except any that an order of spins or orbitals brings, so the crystal may be unstable against one.", "The states at the Fermi level are averaged over about 0.1 eV.", "A label such as Al1 counts that element's sites, in the structure's order.", "The formation energy is relative to bcc Ba, fcc Ca and fcc Al."], "structure": {"cell": {"a": 17.118, "b": 4.505, "c": 7.758, "beta": 92.99}, "sites": [["Ba", "4i", 0.1004, 0, 0.2347], ["Ca", "4i", 0.3657, 0, 0.2637], ["Al", "4i", 0.2518, 0, 0.5836], ["Al", "4i", 0.2522, 0, 0.9169]], "relaxed_in": "r²SCAN", "before_relaxation": {"source": "a calculated one from the Alexandria database", "space_group": "Cmcm", "cell": {"a": 4.518, "b": 16.896, "c": 7.732}, "sites": [["Ba", "4c", 0, 0.0991, 0.25], ["Ca", "4c", 0, 0.3679, 0.25], ["Al", "8f", 0, 0.2513, 0.5829]]}}, "values": {"formation_energy_eV_per_atom": -0.245, "cohesive_energy_eV_per_atom": 3.07, "band_gap_eV": 0.0, "states_at_fermi_level_per_eV_per_atom": 0.29, "unenhanced_sommerfeld_coefficient_mJ_per_K2_per_mol_of_atoms": 0.69, "density_g_per_cm3": 2.57, "volume_Å3_per_atom": 37.34, "magnetic_order": "antiferromagnetic", "kind_of_order_is_decided_in_this_method": true, "net_moment_μB_per_formula_unit": 0.0, "dimensions_of_bonding": 3, "is_polar": false, "nearest_neighbours_Å": {"Al–Al": 2.59, "Ca–Al": 3.24, "Ba–Al": 3.62}, "neighbours": {"Ba": "6 Al (4 at 3.62, 1 at 3.65 and 1 at 3.67 Å), 2 Ba at 4.50 Å and 7 Ca (2 at 4.51, 3 at 4.54 and 2 at 4.62 Å)", "Ca": "6 Al (2 at 3.24, 2 at 3.28 and 2 at 3.29 Å), 2 Ca at 4.50 Å and 7 Ba (2 at 4.51, 3 at 4.54 and 2 at 4.62 Å)", "Al1": "3 Al (1 at 2.59 and 2 at 2.60 Å), 3 Ca (1 at 3.24 and 2 at 3.28 Å) and 3 Ba (2 at 3.62 and 1 at 3.65 Å)", "Al2": "3 Al (1 at 2.59 and 2 at 2.60 Å), 3 Ca (1 at 3.24 and 2 at 3.29 Å) and 3 Ba (2 at 3.62 and 1 at 3.67 Å)"}, "energy_above_hull_meV_per_atom": null}, "notes_on_the_results": {"notes": ["The energy above the hull has no value, since the competing phases weren't searched for spins that no one atom holds, which could lower them too. Nor were the elements, so the formation energy may be too low.", "The crystal's relaxation began in space group Cmcm with 8 atoms in the primitive cell, and didn't keep that symmetry.", "The spin density's absolute value adds up to 0.61 μB per formula unit, and the moments within atomic spheres, without their signs, to 0.03. Before it's relaxed, this state lies 5.0 meV per atom below the one without spin, and 4.9 on a finer k-mesh. Another pattern of the spins is too close in energy to rank, so the pattern is in doubt, and with it the bands near the Fermi level. DFT often gives a metal weak moments that the real one lacks, so this one's may not be real.", "It has no gap, as the valence and conduction bands overlap, by at least 0.24 eV."]}, "run_times": {"relaxation_and_ground_state": ["The learned potential PET-MAD, first guess at the structure, which DFT may not use (8 atoms): 11 s on 4 vCPUs (AMD EPYC).", "r²SCAN single point, 3 runs (8 atoms): from 9 s (144 k-points, light settings) to 24 s (45 k-points, spin-polarised) on 4 vCPUs (AMD EPYC), summing to 53 s.", "r²SCAN relaxation, 2 runs (8 atoms): 13 s (160 k-points, 6 steps) and 15 s (360 k-points, 4 steps) on 16 vCPUs (AMD EPYC).", "r²SCAN single point, 24 runs: from 6 s (8 atoms, 48 k-points, light settings) to 3.2 min (16 atoms, 180 k-points, spin-polarised) on 4 vCPUs (Intel Xeon), summing to 22 min.", "r²SCAN single point (16 atoms, 432 k-points, spin-polarised): 2.4 min on 16 vCPUs (Intel Xeon).", "r²SCAN relaxation (16 atoms, 180 k-points, spin-polarised, 5 steps): 3.3 min on 16 vCPUs (Intel Xeon).", "r²SCAN single point with band energies (16 atoms, 180 k-points, bands at 131 k-points, spin-polarised): 83 s on 16 vCPUs (Intel Xeon).", "r²SCAN single point with band energies, 2 runs (16 atoms, 180 k-points, bands at 30 k-points, spin-polarised): 4.3 to 6.0 min each on 4 vCPUs (Intel Xeon).", "Together these used 4.2 vCPU-hours."]}}